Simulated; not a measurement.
{"formula": "Cr3TeI6Cl", "space_group": "P3m1", "property": "relaxed structure and formation energy", "method": {"name": "r²SCAN+U+rVV10 (U = 1 eV on Cr)", "program": "dft", "known_error": "On oxides and halides with a U in our tests, it missed measured formation enthalpies by 0.03 eV per atom and volumes by 2% on average. Its competing phases and elements may have used any of our builds. Put on one zero, their energies agreed within 0.13 meV per atom in nine of ten, but about one magnetic run in fifty ended in another state."}, "notes": ["A learned potential took the relaxation's first steps, and DFT finished it. No distortion of lower symmetry was looked for, except any that an order of spins or orbitals brings, so the crystal may be unstable against one.", "The values with spin–orbit coupling rest on a further run, with no atom moved and the spins started along c. All the others leave it out.", "The hull is built from a list of measured and predicted phases of these elements, in the same method. Most of those were relaxed by a learned potential and then loosely by DFT, which in a few left the potential's cell as it was.", "The energies of the metals with a U, and of O₂, F₂ and Cl₂, each have a shift that is fitted to measured formation enthalpies.", "A label such as I1 counts that element's sites, in the structure's order.", "Our list of phases has no other structure of this formula, so none was compared.", "Its gap is called direct or indirect in the zone of the magnetic cell, which is twice as large as the crystal's primitive cell and folds its bands.", "In our tests on five chlorides and bromides, the gap in r²SCAN with a U was up to 1.5 eV too narrow.", "With spin–orbit coupling a gap in r²SCAN+U+rVV10 is usually too narrow, so it needn't be nearer the real one than the gap without.", "r²SCAN+U+rVV10 can choose the wrong magnetic order, or give one to a crystal that really has none."], "caution": "Some of these results are doubtful; see the notes after them.", "structure": {"cell": {"a": 7.804, "c": 6.485}, "sites": [["Cr", "3d", 0.1695, 0.8305, 0], ["Te", "1a", 0, 0, 0.226], ["I", "3d", 0.4975, 0.5025, 0.2493], ["I", "3d", 0.8353, 0.1647, 0.7586], ["Cl", "1b", "1/3", "2/3", 0.8039]], "relaxed_in": "r²SCAN+U+rVV10 (U = 1 eV on Cr)", "before_relaxation": {"source": "a calculated one, made by putting other elements into a structure from the Materials Project or the Crystallography Open Database and relaxing it with the learned potential PET-OMat", "space_group": "P3m1", "cell": {"a": 7.83, "c": 7.311}, "sites": [["Cr", "3d", 0.1679, 0.8321, 0], ["Te", "1a", 0, 0, 0.1981], ["I", "3d", 0.4965, 0.5035, 0.2171], ["I", "3d", 0.8368, 0.1632, 0.7853], ["Cl", "1b", "1/3", "2/3", 0.8296]]}}, "values": {"formation_energy_eV_per_atom": -0.614, "energy_above_hull_meV_per_atom": 27, "band_gap_eV": 1.06, "gap_is_direct": false, "least_direct_gap_eV": 1.22, "density_g_per_cm3": 5.25, "volume_Å3_per_atom": 31.09, "magnetic_order": "antiferromagnetic", "kind_of_order_is_decided_in_this_method": true, "net_moment_μB_per_formula_unit": 0.0, "formation_energy_with_spin_orbit_eV_per_atom": -0.605, "band_gap_with_spin_orbit_eV": 0.77, "dimensions_of_bonding": 2, "is_polar": true, "nearest_neighbours_Å": {"Cr–Cl": 2.55, "Cr–Te": 2.72, "Cr–I": 2.74}, "neighbours": {"Cr": "1 Cl at 2.55 Å, 1 Te at 2.72 Å and 4 I (2 at 2.74 and 2 at 2.75 Å) [CrClTeI₄ octahedron, angles 87 to 95°]", "Te": "3 Cr at 2.72 Å", "I1": "2 Cr at 2.74 Å (89° apart)", "I2": "2 Cr at 2.75 Å (92° apart)", "Cl": "3 Cr at 2.55 Å"}, "shortest_distances_of_other_pairs_Å": {"Cr–Cr": 3.84}, "lowest_mixture_of_other_formulas": [{"formula": "CrI3", "space_group": "P3_112", "share_of_atoms": 0.606, "formation_energy_eV_per_atom": -0.566, "structure_is_from": "the Materials Project"}, {"formula": "CrTeI", "space_group": "F-43m", "share_of_atoms": 0.273, "formation_energy_eV_per_atom": -0.454, "structure_is_from": "our own calculations"}, {"formula": "CrCl3", "space_group": "R-3", "share_of_atoms": 0.121, "formation_energy_eV_per_atom": -1.428, "structure_is_from": "the Materials Project"}], "energy_above_that_mixture_meV_per_atom": 27}, "notes_on_the_results": {"notes": ["Through its 1 Te, 4 I and 1 Cl, Cr shares edges with 4 Cr.", "The strongest bonds, judged by their lengths, form layers, and the shortest contact between those is I–I at 4.02 Å.", "The formation energy is relative to Cr's fitted energy, trigonal Te, solid I₂ and Cl₂'s fitted energy.", "In its magnetic order, a distortion strains the crystal by up to 0.4% and shifts atoms by up to 0.02 Å, which is averaged out in the structure that is given.", "Occupations of the d shells' natural orbitals, out of 1 for each spin, with U = 1 eV on Cr: Cr, majority 0.99 × 3, 0.61, 0.51 and minority 0.23, 0.21, 0.07, 0.05 × 2.", "Its band edges weren't searched for again with spin–orbit coupling, so its gap with that may be too wide."]}, "run_times": {"relaxation_and_ground_state": ["The learned potential PET-OMat, first guess at the structure, which DFT may not use (11 atoms): 7 s on 4 vCPUs (Intel Xeon).", "r²SCAN+U+rVV10 single point, 3 runs (11 atoms, spin-polarised): from 26 s (48 k-points, light settings) to 71 s (4×4×4 k-mesh, light settings) on 4 vCPUs (Intel Xeon), summing to 2.1 min.", "r²SCAN+U+rVV10 single point, 12 runs (spin-polarised): from 7 s to 23 s (both of those: 22 atoms, 24 k-points, light settings) on 16 vCPUs, summing to 2.9 min.", "r²SCAN+U+rVV10 relaxation, 6 runs (spin-polarised): from 18 s (11 atoms, 80 k-points, 4 steps) to 2.2 min (22 atoms, 72 k-points, 2 steps) on 16 vCPUs, summing to 4.2 min.", "r²SCAN+U+rVV10 single point with band energies, 4 runs (22 atoms, spin-polarised): from 12 s (12 k-points, bands at 13 k-points) to 68 s (72 k-points, bands at 31 k-points) on 16 vCPUs, summing to 2.6 min.", "r²SCAN+U+rVV10+SOC single point with band energies (22 atoms, 12 k-points, bands at 13 k-points): 33 s on 16 vCPUs (AMD EPYC).", "Together these used 2.9 vCPU-hours."]}}